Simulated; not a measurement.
{"formula": "Sr2Cu2FeAlO7", "space_group": "Ima2", "property": "effective masses", "method": {"name": "r²SCAN+U without spin–orbit coupling or phonons, as the bare bands' conductivity masses, averaged over each edge's carriers at 300 K", "program": "The DFT code and BoltzTraP2 26.3.1"}, "notes": ["A carrier's mass is the harmonic mean over directions.", "The distance to the next band is the least at one k-point, among the states within 0.1 eV of the edge.", "The moments are held in their order, which a real crystal may have lost at 300 K. Another order, even of nearly the same energy, can halve or double a heavy mass.", "Values are capped at 50 mₑ. A heavier mass is only rough, and the interpolation's noise can make it far too light.", "These masses can depend strongly on the U, and with the same U two codes differed by a quarter in one of our tests. Real carriers in such a crystal may hop as small polarons, which are left out.", "Coordinates of k are in the reciprocal axes of the conventional cell.", "The remaining notes are on the crystal's structure and ground state.", "r²SCAN binds monovalent Cu in oxides too weakly against divalent Cu and the metal, by about 0.1 eV for each Cu atom in our test against measurement. So it makes Cu₂O unstable against CuO and Cu, though the real one is stable.", "r²SCAN+U can choose the wrong magnetic order, or give one to a crystal that really has none."], "caution": "Some of these results are doubtful; see the notes after them.", "structure": {"cell": {"a": 22.893, "b": 5.332, "c": 5.263}, "sites": [["Sr", "8c", 0.1483, 0.0117, 0], ["Cu", "8c", 0.0592, 0.5008, 0.0071], ["Fe", "4b", 0.25, 0.5648, 0.9555], ["Al", "4a", 0, 0, 0.0062], ["O", "4b", 0.25, 0.606, 0.5963], ["O", "8c", 0.0536, 0.1788, 0.1859], ["O", "8c", 0.0545, 0.6775, 0.3302], ["O", "8c", 0.1721, 0.0293, 0.5167]], "relaxed_in": "r²SCAN+U (U = 2.5 eV on Fe)", "starting_structure": "a calculated one from the Materials Project"}, "values": {"electron_mass_mₑ": 4.1, "electron_masses_by_direction_mₑ": {"along c": 2.6, "along b": 2.8, "along a": "over 50"}, "electron_density_of_states_mass_mₑ": 9.8, "effective_density_of_conduction_states_at_300_K_per_cm3": 7.7e+20, "conduction_bottom_at": "zone-boundary point k = (0, 0.5, 0.5)", "distance_to_the_next_conduction_band_of_its_spin_eV": 0.0, "hole_mass_mₑ": 4.3, "hole_masses_by_direction_mₑ": {"along b": 2.8, "along c": 3.1, "along a": "over 50"}, "hole_density_of_states_mass_mₑ": 8.5, "effective_density_of_valence_states_at_300_K_per_cm3": 6.2e+20, "valence_top_at": "zone-boundary point k = (0, 0.5, 0.5)", "distance_to_the_next_valence_band_of_its_spin_eV": 0.0}, "ground_state": {"method": "r²SCAN+U", "program": "dft", "energy_above_hull_meV_per_atom": 85, "magnetic_order": "antiferromagnetic"}, "notes_on_the_results": {"notes": ["Electrons, whose edge lies at the zone-boundary point k = (0, 0.5, 0.5): 2.61 mₑ along c, 2.84 along b and 250 along a, with a harmonic mean of 4.06. Their density-of-states mass, with all bands and valleys, is 9.76 mₑ. At the edge's own wavevector, the next band of its spin lies 0.06 eV higher. Among the states within 0.1 eV of the edge, that vertical distance falls to zero.", "Holes, whose edge lies at the zone-boundary point k = (0, 0.5, 0.5): 2.76 mₑ along b, 3.07 along c and 740 along a, with a harmonic mean of 4.35. Their density-of-states mass, with all bands and valleys, is 8.49 mₑ. At the edge's own wavevector, the next band of its spin lies 0.01 eV lower. Among the states within 0.1 eV of the edge, that vertical distance falls to zero.", "HSE06 puts the valence top at zone-boundary point k = (0.5, 0.5, 0), so the holes' masses may differ from these.", "The gap of these bands, 1.39 eV, is well under HSE06's, 3.50, but HSE06 can overstate the gaps of such compounds, so either may be the nearer.", "The remaining notes are on the crystal's structure and ground state.", "The crystal's relaxation began in space group C2 with 26 atoms in the primitive cell, and ended within 0.03 Å of the higher symmetry of space group Ima2.", "The crystal has moments on Cu, which has no U, and in our tests on such compounds the gap in r²SCAN+U was typically a third of HSE06's."], "on_the_method": {"known_error": "We have no test on magnets or on bands as narrow as its electrons' and holes', whose masses depend strongly on the functional and the U, and whose real carriers often hop as small polarons."}}, "run_times": {"this_property": ["r²SCAN+U single point with band energies, 6 runs (26 atoms, 147 k-points, spin-polarised): from 59 s (bands at 2 k-points) to 5.5 min (bands at 320 k-points) on 16 vCPUs (AMD EPYC), summing to 17 min.", "BoltzTraP2, band interpolation and Boltzmann transport (26 atoms, 12 bands, 570 irreducible k-points): 6 s on 4 vCPUs (Intel Xeon).", "Together these used 4.5 vCPU-hours."]}}